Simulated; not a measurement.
{"formula": "PtSiSb", "space_group": "Pbca", "property": "point defect", "of": {"defect": "O on Sb's site"}, "method": {"name": "r²SCAN supercell at one k-point, searched from several starting structures in PBEsol, corrected for its size, and set against HSE06's band edges", "program": "VASP 6.6.1, with our DFT code for the band edges and the permittivity, and pydefect 0.10.1 for the correction", "known_error": "Twenty donors' levels were 0.15 eV from measured ones on average, but the seven deeper than 0.1 eV were 0.4 off and the worst 1.4; formation energies were 0.5 eV off for Schottky and Frenkel pairs, nearly all in halides, and a like calculation of neutral oxygen vacancies was 0.8 eV off."}, "notes": ["Charges from +1 to −3 were calculated, in a supercell of 96 atoms whose images lie 12.8 Å apart. There, at one mean-value k-point, away from Γ, VASP relaxed 21 defect structures with PBEsol, and then, with r²SCAN, the best at each charge that the defect held. A relaxation stops, often at its first step in the second functional, once it is predicted to gain under 4 meV more in the first or 8 meV in the second, and that gain is counted. One that runs out of steps may have up to 50 meV left. The size correction (after Kumagai and Oba) uses a static permittivity of 27 to 30 by axis, from our DFT code's perturbation theory with r²SCAN. That functional gives this crystal a direct gap of only 0.39 eV, so the permittivity is a rough one, from a coarse k-mesh that avoids the points of high symmetry.", "This method has missed carriers that trap themselves on low-spin Co in its oxides, so it may miss one on Pt here, and a level near a band edge may in truth be deeper.", "O₂ is taken as no richer than at 1000 K and 1 bar, and all else is at 0 K."], "caution": "The crystal's structure or ground state is in some doubt; see the notes after the results.", "structure": {"cell": {"a": 6.358, "b": 6.375, "c": 11.552}, "sites": [["Pt", "8c", 0.0114, 0.1188, 0.1064], ["Si", "8c", 0.1449, 0.7344, 0.5739], ["Sb", "8c", 0.1161, 0.0066, 0.3271]], "relaxed_in": "r²SCAN", "starting_structure": "a measured one from the Crystallography Open Database"}, "values": {"host_band_gap_eV": 0.38, "stable_charges": [0, -1], "transition_levels": [{"charges": "0/-1", "above_valence_band_eV": 0.07, "below_conduction_band_eV": 0.31, "kind": "probably a shallow acceptor"}], "formation_energy_with_fermi_level_at_valence_band_top_eV": {"+1": 4.58, "0": 4.21, "-1": 4.29, "-2": 4.86, "-3": 5.83}, "formation_energy_with_fermi_level_in_mid_gap_eV": 4.09, "growth_for_these_energies": {"favours_the_defect": "most", "chemical_potentials_from_elements_at_0_K_eV": {"O": -4.46, "Sb": -0.18}, "in_equilibrium_with": ["solid PtSb₂ from the Materials Project", "solid PtSi from the Materials Project", "solid SiO₂ from the Materials Project"]}, "unpaired_electrons": {"0": 1, "-1": 0}}, "ground_state": {"method": "r²SCAN", "program": "our DFT code", "energy_above_hull_meV_per_atom": 0, "magnetic_order": "none"}, "notes_on_the_results": {"notes": ["Aligned by the mean electrostatic potential, HSE06's valence-band top lies 0.17 eV below r²SCAN's, and its conduction-band bottom level with r²SCAN's, whose gap is 0.21 eV with the supercell's settings. These values leave out spin–orbit coupling, which widens the ground state's gap by 0.02 eV. Unless it is said below, a deep level stays put while those edges move, so its depth changes by that edge's shift.", "No positive state was found to be stable in the gap (though the crossing (+1/0) lies only 0.37 eV inside the valence band). At a charge of 0 the hole has a wide orbital made of the band's own states, so that hole's energy is counted from the valence-band top, and moves with it from r²SCAN to HSE06.", "At a charge of 0, with one unpaired electron, it has 2 Si at 1.70 to 1.77 Å, where Sb had 1 Si at 2.61 Å and 3 Pt at 2.72 Å (of which 3 Pt are now 2.92 to 3.74 Å away), and lies 1.1 Å off the site, and one Si atom has moved 1.0 Å towards the defect's site. At a charge of −1, it has 2 Si at 1.70 to 1.77 Å, where Sb had 1 Si at 2.61 Å and 3 Pt at 2.72 Å (of which 3 Pt are now 2.92 to 3.72 Å away), and lies 1.1 Å off the site, and one Si atom has moved 1.0 Å towards the defect's site.", "At a charge of +1 it or the atoms near it can rearrange, but the best such structure that was found misses being stable by 0.37 eV where it comes nearest: it has 1 Si at 1.64 Å and 1 Pt at 2.89 Å, where Sb had 1 Si at 2.61 Å and 3 Pt at 2.72 Å (of which 2 Pt are now 2.93 to 3.07 Å away), and lies 0.6 Å off the site.", "The level (0/−1) is probably shallow, since nearly all of its depth is the correction for the cell's size. At a charge of −2 and −3, where it isn't stable, the last carriers may be the band's own, which only so small a cell holds near the defect. Only the nearest neighbours are listed, so longer bonds may be left out.", "The remaining notes are on the crystal's structure and ground state.", "The ground state's band edges weren't searched for again with spin–orbit coupling, so its gap with that may be too wide.", "Without spin–orbit coupling, a narrow gap in r²SCAN of a compound of Sb, Te, Hg or Tl can be too wide as well as too narrow."]}, "run_times": {"this_property": ["Our DFT code, r²SCAN single point (24 atoms, 18 k-points): 10 s on 4 vCPUs (AMD EPYC).", "Our DFT code, HSE06 single point with band energies, 3 runs (24 atoms, 54 k-points): from 5.7 min (bands at 14 k-points) to 9.5 min (bands at 15 k-points) on 32 vCPUs (AMD EPYC), summing to 22 min.", "Our DFT code, r²SCAN single point with band energies (24 atoms, 75 k-points, bands at 4 k-points): 38 s on 4 vCPUs (AMD EPYC).", "Our DFT code, r²SCAN DFPT permittivity and Born charges with their ground state (24 atoms, 18 k-points): 25 min on 4 vCPUs (AMD EPYC).", "Our DFT code, r²SCAN DFPT Γ-point phonons with their ground state (24 atoms, 18 k-points): 31 min on 16 vCPUs (AMD EPYC).", "pydefect, finite-size charge corrections, 22 runs: 2 to 4 s each on 4 vCPUs (AMD EPYC), summing to 57 s.", "Its runs, timed or not, include those on the perfect crystal, and any on an element, but not those behind its hull of competing phases."]}}